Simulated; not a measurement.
{"formula": "Ag2S", "space_group": "P4/nmm", "property": "effective masses", "method": {"name": "r²SCAN without spin–orbit coupling or phonons, as the bare bands' conductivity masses, averaged over each edge's carriers at 300 K", "program": "The DFT code and BoltzTraP2 26.3.1", "known_error": "In our tests against HSE06 with spin–orbit coupling, r²SCAN's mean masses were 8% off for the electrons of 12 semiconductors and 13% off for the holes of nine, which were mostly too light."}, "notes": ["A carrier's mass is the harmonic mean over directions.", "The distance to the next band is the least at one k-point, among the states within 0.1 eV of the edge.", "Spin–orbit coupling splits a degenerate valence top, and can make the holes' density-of-states mass lighter.", "The remaining notes are on the crystal's structure and ground state.", "r²SCAN puts Cu's and Ag's filled d levels too high, so such a compound's gap is typically 0.6 to 1.1 eV too narrow, and can close."], "structure": {"origin_choice": 2, "cell": {"a": 5.816, "c": 4.005}, "sites": [["Ag", "4d", 0, 0, 0], ["S", "2c", 0.25, 0.25, 0.3277]], "relaxed_in": "r²SCAN", "starting_structure": "a calculated one from the Materials Project"}, "values": {"electron_mass_mₑ": 0.21, "electron_masses_by_direction_mₑ": {"in the ab plane": 0.15, "along c": 0.89}, "electron_density_of_states_mass_mₑ": 0.27, "effective_density_of_conduction_states_at_300_K_per_cm3": 3.4e+18, "conduction_bottom_at": "Γ", "distance_to_the_next_conduction_band_eV": 0.89, "hole_mass_mₑ": 0.5, "hole_masses_by_direction_mₑ": {"in the ab plane": 0.46, "along c": 0.62}, "hole_density_of_states_mass_mₑ": 0.87, "effective_density_of_valence_states_at_300_K_per_cm3": 2e+19, "valence_top_at": "Z", "distance_to_the_next_valence_band_eV": 0.0}, "measured": ["Measured on Ag2S (β): electron mass 0.23 m_e.", "Measured on Ag2S (P21/c): electron mass 0.45 m_e.", "Measured on Ag2S (P21/c): electron mass 0.2 m_e (300 K).", "Measured on Ag2S (α, monoclinic, P21/c): hole mass 7.8 m_e (density-of-states).", "Measured on Ag2S (α, acanthite, P21/c): hole mass 1.096 m_e (polycrystal).", "Measured on Ag2S (β): hole mass 0.23 m_e."], "ground_state": {"method": "r²SCAN", "program": "dft", "energy_above_hull_meV_per_atom": 15, "magnetic_order": "none"}, "notes_on_the_results": {"notes": ["Two bands meet at the valence top, to within 5 meV.", "The remaining notes are on the crystal's structure and ground state.", "The crystal's relaxation began in space group P2_1 with 6 atoms in the primitive cell, and ended within 0.03 Å of the higher symmetry of space group P4/nmm.", "The crystal lies 15 meV per atom above another structure of this formula, one from the Materials Project in space group Cmcm."]}, "run_times": {"this_property": ["r²SCAN single point with band energies, 2 runs (6 atoms, 160 k-points): 17 s (bands at 108 k-points) and 25 s (bands at 225 k-points) on 4 vCPUs (AMD EPYC).", "r²SCAN single point with band energies, 3 runs (6 atoms, 160 k-points): from 8 s to 10 s (both of those: bands at 320 k-points) on 16 vCPUs (AMD EPYC), summing to 27 s.", "BoltzTraP2, band interpolation and Boltzmann transport (6 atoms, 3 bands, 553 irreducible k-points): 7 s on 4 vCPUs (AMD EPYC).", "Together these used 10 vCPU-minutes."]}}